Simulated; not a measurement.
{"title": "S in place of As, by its depth in GaAs(111)A-2×2", "sort": "surface segregation", "process": "epitaxy on GaAs from the vapour, or its doping, pretreatment or contamination", "equation": "S (deep) + As (shallow) → S (shallow) + As (deep)", "surface": "GaAs(111)A-2×2: one Ga vacancy in each 2×2 unit. It is clean.", "series": [{"series": "surface segregation, as the dopant changes (its sublattice: anion sites; crystal: GaAs; face: (111)A-2×2; cover: none)", "what_changes": "the dopant", "here": "S"}, {"series": "surface segregation, as the face changes (dopant: S; its sublattice: anion sites; crystal: GaAs; cover: none)", "what_changes": "the face", "here": "(111)A-2×2"}], "method": {"slab": "The slab has 10 atomic layers, and was built at the bulk's r²SCAN+rVV10 lattice constants. Its lowest two layers are held, as is the underside's ending of H on three dangling bonds in four. The top's reconstruction and cover were chosen, and weren't tested against others. The dopant was relaxed from the lattice's sites, and from those with four neighbours in the lattice also with one bond stretched. No other form, such as an interstitial, was searched for. For this record DFT relaxed all but the 33 held atoms of the slab's 126 (Ga₅₇As₅₉H₉S), in a periodic cell of 13.83 by 13.83 Å at 60° (1.66 nm²) that is 27.5 Å high.", "dft": "Plane-wave PAW DFT in our DFT code, with a cutoff of 510 eV (around which the plane waves fade out), a 2×2 mesh of k-points shifted from Γ by 0.5 and 0.5 of a step, Gaussian smearing of 0.02 eV and a dipole correction. Structures were converged on r²SCAN+rVV10's own forces, to 0.03 eV/Å unless a doubt says otherwise, by our optimiser, in which a learned potential only chooses the next point. Each energy is then a single point with a search for lower electronic states, magnetic ones included. The values in HSE06-D3(BJ), rev-vdW-DF2 and RPBE are such single points on r²SCAN+rVV10's structures, and not those methods' own minima or saddles. RPBE has no dispersion term, so can put a state that dispersion binds, as it does a large adsorbed molecule, far too high. The values on a finer k-mesh are single points on the same structures.", "search": "Each slab was relaxed by DFT from the built lattice, with no search for rebuilt forms, so a lower form may exist.", "warnings": "The optimiser's points go through the program's interface for dynamics, which can warn of a trajectory's energy whenever the search jumps to an unrelated structure. A real change of electronic state at a given structure shows against its single point, and is then listed as a doubt."}, "known_errors": ["This sort of step missed our check against measurements. Against 6 measured segregation enthalpies on Si(001) and Ge(001), r²SCAN+rVV10 was off by 0.29 eV on average (53% of their mean size), and too low in 4. On the same structures the error was 0.30 eV (53%) in HSE06-D3(BJ), 0.26 eV (47%) in rev-vdW-DF2, 0.28 eV (51%) in RPBE. Of 9 differences over 0.3 eV between those cases, r²SCAN+rVV10 had the right sign in 8, and was off by 0.39 eV (72%) on average. The references are all one laboratory's, from growth that may not have reached equilibrium, and no compound was checked.", "On our structures, mostly of non-metals, VASP's single points repeated 133 of r²SCAN+rVV10's barriers to 0.008 eV on average (1% of their mean size), and 159 reaction energies to 0.012 eV (1%). A finer k-mesh moved such values by under 0.01 eV on average (under 1%), and by 0.17 eV at most.", "Segregation energies can depend more on the k-mesh than that average, where the dopant gives a carrier. A dopant can also give its carrier to the surface's own states, and its energy then needn't have levelled off by the deep reference's layer.", "Energies are electronic ones, extrapolated to no smearing, with no zero-point, thermal or entropy terms and no spin–orbit coupling. They hold for this slab and coverage, and the slab's size wasn't varied for this case."], "doubts": ["Some of these results are doubtful; see the notes after them."], "values": [{"quantity": "segregation energy to the second atomic layer (a fourfold site)", "definition": "The neutral slab's energy with the S atom there, less that with it in the sixth atomic layer, so it's negative where the shallower site is favoured. There is one S atom to 166 Å² of the face, so neither state is the dilute bulk's. Where a layer has several such sites, the lowest counts. A state whose carrier was spread out was also relaxed from the structure and moments of one in which it's trapped.", "eV": {"r²SCAN+rVV10": -0.11, "HSE06-D3(BJ)": -0.19, "rev-vdW-DF2": -0.05, "RPBE": -0.12, "r²SCAN+rVV10 on a finer k-mesh": -0.07}, "agreement": "The slab's 3 methods with dispersion agree on the sign, and span 0.14 eV, or 127% of r²SCAN+rVV10's value. RPBE, without dispersion, has the same sign as r²SCAN+rVV10."}, {"quantity": "segregation energy to the second atomic layer (a threefold site)", "definition": "As for the value before, at this site.", "eV": {"r²SCAN+rVV10": -0.6, "HSE06-D3(BJ)": -0.67, "rev-vdW-DF2": -0.35, "RPBE": -0.45, "r²SCAN+rVV10 on a finer k-mesh": -0.57}, "agreement": "The slab's 3 methods with dispersion agree on the sign, and span 0.32 eV, or 53% of r²SCAN+rVV10's value. RPBE, without dispersion, has the same sign as r²SCAN+rVV10."}, {"quantity": "segregation energy to the fourth atomic layer", "definition": "As for the value before, at this site.", "eV": {"r²SCAN+rVV10": -0.1, "HSE06-D3(BJ)": -0.14, "rev-vdW-DF2": -0.07, "RPBE": -0.08, "r²SCAN+rVV10 on a finer k-mesh": -0.13}, "agreement": "The slab's 3 methods with dispersion agree on the sign, and span 0.07 eV. RPBE, without dispersion, has the same sign as r²SCAN+rVV10."}], "notes": ["HSE06-D3(BJ)'s values are less sure, since the program warned of the state “S in the fourth atomic layer” (gap may close).", "In HSE06-D3(BJ) the total moment of the state “S in the sixth atomic layer” doesn't fit the number of electrons, since levels are partly filled over the k-points. A state with a gap may lie lower in that method.", "In HSE06-D3(BJ) the atoms' moments differ much from r²SCAN+rVV10's in the state “S in the fourth atomic layer”."], "states": {"about": "All of these are r²SCAN+rVV10's, unless a key names another method. An atom's number is its place in the cell, and a bonded neighbour is any atom within about 1.3 times the sum of the covalent radii, which at a saddle can be a mere contact. Atoms' moments are Hirshfeld's. A slab's gap and edges are those of the whole thin slab at its k-points, surface states and underside included, so they aren't the material's own. Those points omit Γ, so they can overstate even the slab's gap, and serve only to compare states. The dipole is the whole cell's, and is positive where its positive end is on top.", "each": [{"state": "S in the second atomic layer (a fourfold site)", "formula": "Ga₅₇As₅₉H₉S", "forms_relaxed_by_dft": 2, "bonded_neighbours_Å": {"S14": "Ga26 2.39, Ga4 2.46, Ga2 2.46, Ga5 2.73"}, "bader_charges_e": {"S14": -0.96}, "moments_muB": {"cell": 1.0, "Ga5": 0.48}, "gap_eV": {"r²SCAN+rVV10": 0.63, "HSE06-D3(BJ)": 0.88}, "band_edges_from_the_vacuum_eV": {"r²SCAN+rVV10": {"highest_filled": -3.98, "lowest_empty": -3.34}, "HSE06-D3(BJ)": {"highest_filled": -4.0, "lowest_empty": -3.11}}, "dipole_e_Å": -0.03, "positions_Å": "Ga2 5.72 1.80 20.63; Ga4 9.41 3.94 20.64; Ga5 5.67 6.15 21.31; S14 6.96 3.91 20.42; Ga26 6.92 3.99 18.03"}, {"state": "S in the second atomic layer (a threefold site)", "formula": "Ga₅₇As₅₉H₉S", "forms_relaxed_by_dft": 1, "bonded_neighbours_Å": {"S13": "Ga4 2.27, Ga25 2.36, Ga3 2.45"}, "bader_charges_e": {"S13": -0.9}, "moments_muB": {"cell": 1.0, "Ga3": 0.49, "As15": 0.13}, "gap_eV": {"r²SCAN+rVV10": 0.8, "HSE06-D3(BJ)": 1.07}, "band_edges_from_the_vacuum_eV": {"r²SCAN+rVV10": {"highest_filled": -4.18, "lowest_empty": -3.37}, "HSE06-D3(BJ)": {"highest_filled": -4.22, "lowest_empty": -3.15}}, "dipole_e_Å": -0.03, "positions_Å": "Ga3 12.59 2.14 21.31; Ga4 9.34 4.02 20.63; S13 10.32 1.99 20.39; Ga25 10.38 2.02 18.03"}, {"state": "S in the fourth atomic layer", "formula": "Ga₅₇As₅₉H₉S", "forms_relaxed_by_dft": 5, "bonded_neighbours_Å": {"S37": "Ga49 2.42, Ga26 2.45, Ga23 2.50, Ga25 2.51"}, "bader_charges_e": {"S37": -0.95}, "gap_eV": {"r²SCAN+rVV10": 0.0, "HSE06-D3(BJ)": 0.15}, "band_edges_from_the_vacuum_eV": {"HSE06-D3(BJ)": {"highest_filled": -3.21, "lowest_empty": -3.07}}, "dipole_e_Å": -0.07, "positions_Å": "Ga23 6.90 -0.02 18.17; Ga25 10.40 2.00 18.17; Ga26 6.91 4.01 18.09; S37 8.07 2.00 17.27; Ga49 8.06 2.01 14.85"}, {"state": "S in the sixth atomic layer", "formula": "Ga₅₇As₅₉H₉S", "forms_relaxed_by_dft": 5, "bonded_neighbours_Å": {"S59": "Ga71 2.41, Ga49 2.47, Ga47 2.47, Ga57 2.47"}, "bader_charges_e": {"S59": -0.96}, "gap_eV": {"r²SCAN+rVV10": 0.0, "HSE06-D3(BJ)": 0.0}, "dipole_e_Å": -0.28, "positions_Å": "Ga47 11.56 0.00 14.88; Ga49 8.05 2.04 14.88; Ga57 8.05 -2.03 14.88; S59 9.22 0.01 14.09; Ga71 9.22 0.00 11.68"}]}, "notes_on_the_results": {"doubts": ["In the deep reference the dopant's carrier is spread out, while with the dopant in some shallower sites it's trapped on one other atom. Those values include that trapping, which a hybrid tends to favour.", "As DFT relaxed the state “S in the second atomic layer (a fourfold site)”, Ga5–S14 formed."]}, "run_times": ["r²SCAN+rVV10 relaxation in our DFT code, with the learned potential PET-MAD choosing the steps, 13 runs (126 atoms): 347 to 7,143 s each on 32 vCPUs (AMD EPYC, Intel Xeon).", "r²SCAN+rVV10 single point in our DFT code, with a search for lower electronic states, 13 runs (126 atoms): 244 to 911 s each on 32 vCPUs (AMD EPYC, Intel Xeon).", "rev-vdW-DF2 single point in our DFT code, with a search for lower electronic states, 4 runs (126 atoms): 152 to 182 s each on 32 vCPUs (AMD EPYC).", "RPBE single point in our DFT code, with a search for lower electronic states, 4 runs (126 atoms): 153 to 282 s each on 32 vCPUs (AMD EPYC).", "HSE06-D3(BJ) single point in our DFT code, with a search for lower electronic states, 4 runs (126 atoms): 42 to 57 s each on one H100.", "r²SCAN+rVV10 single point in our DFT code, with a search for lower electronic states, 4 runs (126 atoms): 688 to 919 s each on 60 vCPUs (AMD EPYC, Intel Xeon)."]}